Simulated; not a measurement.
{"material": "amorphous SiO₂/largely crystalline HfO₂ with an oxide layer of Tm, at 10.9×10¹⁴ cations/cm²", "family": "thinner and thicker dipole layers between amorphous silica and largely crystalline hafnia", "design": {"dopant": "Tm", "codopant": null, "share": 50, "cations": 12}, "added_cations_1e14_per_cm2": {"Tm": 10.88}, "method": "Learned potentials made this structure. NEP89 quenched the two films, and PET-MAD relaxed them, and then, with every mass set to 25 u, melted the middle of the stack at 5000 K, held it at 3200 K for 4.5 ps, cooled it to 1400 K in 9 ps and then to 100 K, and relaxed it. r²SCAN in our DFT code at 500 eV (PAW, Γ point, dipole correction) then relaxed it for up to 12 steps, towards 0.12 eV/Å. Atoms tagged 0 stayed where the potentials put them, and those tagged 2 moved as one body. The undoped stacks' and crystalline oxides' values were calculated beforehand in our DFT code, with the same PAW files. A threshold shift is the vacuum step of a blank, which is the same stack with a layer of HfO₂, less this stack's. The learned potential is poor for open 4f shells, so it melted Lu in place of Tm, and only the DFT relaxation tells the two apart. There Tm is trivalent, with its 4f electrons held in the core, so their levels are left out of the gap. The blank's layer has as many cations as this one. What HSE06 adds to the blank is taken from a blank with eight. No cell was tested for whether bonds still join the silica to the hafnia.", "check_against_measurements": "At this dose the method failed its check. With La, Al and Y, mean shifts from the blank were 0.37 V off, where predicting no shift gives 0.29, though the three came out in the measured order. From the stack with no layer, which wasn't the check's zero, they were 0.20 V off. The measured values were interpolated or scaled from other doses, and the other elements and quantities are unchecked at this one. No measured shift was compared for Tm.", "limits": "There is no silicon channel, gate metal or fixed charge, and the layer was put at the interface by hand. The potentials have no explicit long-range electrostatics. PET-MAD's energies favour large dipoles more than r²SCAN's do, so it probably exaggerates differences between layers. The slab's free faces can set its gap. The melt's height is fixed by an assumed volume for each oxide, which the added thickness mostly repeats.", "note": "This is one small glass. Its step scatters from glass to glass by 0.6 to 1.2 V, depending on the layer, so only the mean of many is a prediction. A state's shares are as our DFT code divides it among the atoms, and another division would give other shares.", "caution": "Some of these results are doubtful; see the notes after them.", "zero_of_the_shifts": "The blank only adds HfO₂ to HfO₂, which should shift nothing, yet its vacuum step lies 0.41 ± 0.05 V from that of the stack with no layer, for an unknown cause. So the zero of these shifts is unsure by about that much, and those from the blank were mostly more negative than the measured ones. This layer's mean shift is negative from the blank and positive from the stack with no layer, so the calculation doesn't show which way it moves a threshold.", "threshold_shift_of_all_cells_V": {"mean": -0.392, "standard_error": 0.08, "cells": 128, "mean_from_the_stack_with_no_layer": 0.018}, "r2SCAN": {"vacuum_step_hafnia_less_silica_eV": -2.163, "slab_gap_eV": 3.979, "highest_filled_state_shares": {"Si": 0.03, "O": 0.95, "Hf": 0.0, "Tm": 0.02}, "lowest_empty_state_shares": {"Si": 0.0, "O": 0.39, "Hf": 0.6, "Tm": 0.0}, "threshold_shift_V": 0.709, "largest_force_left_eV_per_angstrom": 0.11, "dopants": {"Tm": {"effective_coordination_number": 5.4, "oxygen_bond_angstrom": 2.218, "share_of_its_oxygens_on_Si": 0.65, "share_of_its_oxygens_on_Hf": 0.44}}, "Si_O_Si_bridges": 34, "oxygens_on_one_Si": 28, "O_O_bonds": 0}, "structure_from_the_learned_potentials": {"cell_angstrom": [10.5, 10.5, 30.0], "elements": "Si O Si O O O O O O Si O O Si O O O Si O O O Si O O O Si O O O O O Si O Si Si Si Si Si Si O O O O O Si Si O O O Si O O Si O Si Si O O Si O Si O O O O Si O O O O O Si O O O O Hf O O O O Hf O O Hf O Hf Hf O O O O O Hf O Hf O Hf O Hf Hf Hf O Hf O Hf O Hf O Hf O O Hf O O Hf O Hf O O O O O O Hf Hf Hf Hf O O O O Hf O O O O O O O O O Hf O O Tm O Tm O O O Tm O O O Tm O O O O O O Tm O O Tm O Tm O O Tm Tm Tm Tm Tm", "tags": "110101100111101110000000111110101111000111001001001010011001101110010001122221121222121211112112111212122211222112112211121112211222222211112212111111111111111111111111111111", "positions_angstrom": [[9.326, 0.787, 17.058], [7.246, 3.572, 12.713], [9.562, 9.841, 6.748], [4.52, 7.028, 12.624], [8.583, 8.67, 6.14], [1.02, 4.32, 15.584], [4.465, 4.253, 17.464], [3.155, 3.699, 8.304], [9.185, 4.072, 6.044], [5.096, 8.032, 11.54], [0.435, 6.708, 14.394], [1.367, 8.222, 9.874], [7.509, 8.332, 9.966], [2.905, 9.26, 8.036], [2.606, 0.036, 10.453], [5.936, 3.31, 10.249], [2.739, 9.084, 9.658], [1.441, 1.63, 7.739], [7.373, 2.01, 6.223], [2.531, 6.176, 7.753], [7.741, 3.559, 6.675], [5.068, 5.57, 8.033], [2.299, 7.861, 5.813], [6.284, 1.317, 8.495], [5.695, 4.173, 16.386], [1.283, 2.899, 10.053], [9.027, 7.902, 10.501], [1.94, 0.993, 15.132], [9.863, 2.792, 12.683], [8.574, 0.166, 7.765], [6.725, 0.031, 11.757], [7.752, 3.458, 8.33], [2.487, 0.562, 11.992], [7.034, 2.478, 9.386], [5.993, 3.057, 11.853], [8.781, 3.962, 13.076], [7.122, 0.737, 7.238], [2.515, 6.272, 6.136], [0.587, 4.054, 7.759], [3.127, 10.06, 13.098], [8.0, 0.032, 12.738], [3.396, 5.448, 10.149], [2.121, 0.061, 5.835], [1.067, 1.28, 6.17], [7.152, 6.956, 15.67], [4.037, 5.784, 5.659], [10.129, 0.573, 5.836], [4.05, 8.404, 10.33], [3.575, 5.255, 8.588], [0.416, 9.106, 7.26], [4.734, 3.912, 12.4], [7.108, 8.424, 6.839], [6.855, 8.228, 16.654], [5.492, 5.781, 6.473], [1.964, 9.177, 6.71], [7.15, 9.89, 10.303], [3.113, 1.998, 12.35], [1.657, 3.068, 8.475], [7.347, 8.009, 8.399], [1.528, 5.521, 14.495], [6.472, 7.427, 10.832], [6.373, 9.893, 6.68], [5.666, 9.388, 12.298], [2.942, 5.961, 15.22], [10.498, 8.749, 10.597], [0.985, 2.749, 5.461], [1.237, 5.369, 5.588], [5.844, 1.416, 12.034], [6.233, 7.219, 6.207], [6.572, 4.59, 6.147], [0.334, 4.105, 6.158], [0.304, 8.42, 12.167], [5.603, 0.09, 15.029], [2.253, 7.944, 22.718], [0.49, 3.01, 24.534], [4.002, 6.83, 23.005], [5.748, 5.423, 22.519], [0.306, 9.127, 20.505], [9.431, 8.57, 18.09], [7.506, 0.203, 24.47], [5.729, 0.141, 20.402], [3.998, 3.014, 24.532], [0.496, 0.201, 24.476], [3.996, 1.579, 23.007], [9.006, 3.974, 14.681], [0.502, 6.827, 23.012], [9.006, 5.13, 20.395], [7.494, 3.013, 24.529], [4.24, 4.094, 20.353], [7.1, 3.766, 17.103], [0.566, 6.459, 17.311], [1.986, 8.948, 18.706], [9.244, 4.163, 24.107], [0.503, 1.208, 20.915], [5.72, 5.469, 20.436], [2.24, 0.167, 22.522], [10.29, 8.087, 16.235], [9.392, 3.864, 18.902], [9.32, 0.034, 20.461], [2.244, 4.162, 24.107], [2.069, 10.409, 20.361], [5.746, 2.694, 22.712], [0.476, 7.521, 19.13], [3.994, 5.454, 24.473], [0.492, 1.576, 23.005], [4.008, 8.262, 24.533], [7.54, 7.922, 18.893], [0.539, 6.147, 20.686], [5.747, 4.164, 24.101], [7.502, 8.263, 24.531], [5.752, 7.947, 22.71], [4.043, 8.108, 18.922], [7.214, 4.108, 20.343], [9.245, 5.423, 22.526], [2.529, 5.194, 20.416], [4.013, 1.329, 20.797], [9.255, 9.415, 24.102], [9.255, 7.944, 22.718], [4.011, 6.637, 20.911], [0.899, 0.678, 12.479], [7.845, 0.32, 16.504], [0.507, 8.26, 24.539], [0.072, 10.308, 16.744], [5.586, 10.483, 17.031], [2.255, 10.386, 16.917], [7.497, 1.579, 23.001], [5.755, 9.412, 24.102], [7.457, 6.616, 20.882], [8.634, 6.466, 16.111], [5.749, 0.17, 22.519], [7.493, 5.455, 24.479], [7.502, 6.83, 23.006], [3.998, 0.203, 24.475], [2.243, 2.691, 22.722], [9.25, 0.17, 22.515], [2.238, 5.418, 22.523], [9.549, 8.943, 14.588], [5.774, 1.374, 18.69], [7.749, 9.252, 20.355], [2.207, 0.986, 18.682], [0.496, 5.452, 24.484], [2.253, 9.412, 24.107], [7.497, 1.306, 20.844], [9.244, 2.697, 22.713], [2.766, 3.933, 11.384], [3.977, 1.218, 16.75], [1.224, 9.42, 13.826], [9.088, 0.973, 18.67], [4.001, 9.174, 17.161], [9.142, 5.335, 12.364], [7.474, 9.7, 14.56], [8.111, 1.951, 10.426], [2.62, 6.538, 18.864], [7.248, 7.52, 14.145], [7.629, 2.601, 18.94], [2.038, 4.778, 13.157], [10.183, 10.213, 10.124], [1.662, 8.704, 15.804], [6.012, 5.728, 15.68], [5.881, 9.326, 18.797], [5.728, 6.759, 18.845], [2.412, 5.181, 17.204], [9.022, 6.465, 18.997], [2.055, 3.943, 18.928], [4.074, 1.422, 14.404], [3.947, 9.36, 20.442], [0.349, 2.448, 14.571], [9.758, 2.22, 16.428], [5.073, 3.414, 15.084], [3.751, 2.511, 18.848], [9.366, 4.503, 16.739], [4.566, 5.431, 13.875], [10.105, 1.609, 10.875], [9.213, 7.249, 12.998]]}, "structure_after_r2SCAN": {"cell_angstrom": [10.5, 10.5, 30.0], "elements": "Si O Si O O O O O O Si O O Si O O O Si O O O Si O O O Si O O O O O Si O Si Si Si Si Si Si O O O O O Si Si O O O Si O O Si O Si Si O O Si O Si O O O O Si O O O O O Si O O O O Hf O O O O Hf O O Hf O Hf Hf O O O O O Hf O Hf O Hf O Hf Hf Hf O Hf O Hf O Hf O Hf O O Hf O O Hf O Hf O O O O O O Hf Hf Hf Hf O O O O Hf O O O O O O O O O Hf O O Tm O Tm O O O Tm O O O Tm O O O O O O Tm O O Tm O Tm O O Tm Tm Tm Tm Tm", "tags": "110101100111101110000000111110101111000111001001001010011001101110010001122221121222121211112112111212122211222112112211121112211222222211112212111111111111111111111111111111", "positions_angstrom": [[9.219, 0.528, 17.054], [7.158, 3.414, 12.794], [9.562, 9.841, 6.748], [4.487, 6.946, 12.64], [8.583, 8.67, 6.14], [0.965, 4.085, 15.577], [4.365, 3.971, 17.475], [3.155, 3.699, 8.304], [9.185, 4.072, 6.044], [5.074, 7.954, 11.56], [0.286, 6.473, 14.424], [1.373, 8.156, 9.87], [7.488, 8.264, 9.973], [2.905, 9.26, 8.036], [2.55, -0.005, 10.469], [5.944, 3.285, 10.263], [2.729, 9.052, 9.659], [1.441, 1.63, 7.739], [7.373, 2.01, 6.223], [2.531, 6.176, 7.753], [7.741, 3.559, 6.675], [5.068, 5.57, 8.033], [2.299, 7.861, 5.813], [6.284, 1.317, 8.495], [5.592, 3.94, 16.394], [1.27, 2.865, 10.043], [8.998, 7.798, 10.511], [1.817, 0.754, 15.168], [9.791, 2.657, 12.66], [8.574, 0.166, 7.765], [6.705, -0.042, 11.769], [7.752, 3.458, 8.33], [2.424, 0.478, 12.022], [7.04, 2.471, 9.383], [5.939, 2.961, 11.853], [8.706, 3.808, 13.075], [7.122, 0.737, 7.238], [2.515, 6.272, 6.136], [0.587, 4.054, 7.759], [3.068, 9.95, 13.104], [7.958, -0.034, 12.778], [3.38, 5.432, 10.152], [2.121, 0.061, 5.835], [1.067, 1.28, 6.17], [7.029, 6.74, 15.703], [4.037, 5.784, 5.659], [10.129, 0.573, 5.836], [4.047, 8.399, 10.357], [3.575, 5.255, 8.588], [0.416, 9.106, 7.26], [4.685, 3.834, 12.382], [7.108, 8.424, 6.839], [6.682, 8.018, 16.66], [5.492, 5.781, 6.473], [1.964, 9.177, 6.71], [7.127, 9.818, 10.323], [3.01, 1.92, 12.423], [1.657, 3.068, 8.475], [7.347, 8.009, 8.399], [1.431, 5.33, 14.515], [6.444, 7.355, 10.832], [6.373, 9.893, 6.68], [5.697, 9.278, 12.363], [2.838, 5.784, 15.249], [10.484, 8.632, 10.598], [0.985, 2.749, 5.461], [1.237, 5.369, 5.588], [5.783, 1.316, 11.976], [6.233, 7.219, 6.207], [6.572, 4.59, 6.147], [0.334, 4.105, 6.158], [0.28, 8.269, 12.167], [5.484, -0.128, 15.063], [2.137, 7.58, 22.743], [0.374, 2.647, 24.558], [3.886, 6.466, 23.03], [5.631, 5.06, 22.544], [0.183, 8.819, 20.521], [9.318, 8.295, 18.105], [7.39, -0.16, 24.495], [5.612, -0.161, 20.42], [3.882, 2.651, 24.557], [0.38, -0.162, 24.501], [3.879, 1.216, 23.032], [8.967, 3.824, 14.674], [0.386, 6.464, 23.037], [8.891, 4.829, 20.408], [7.377, 2.65, 24.554], [4.13, 3.79, 20.336], [6.998, 3.514, 17.095], [0.455, 6.2, 17.314], [1.88, 8.643, 18.737], [9.128, 3.799, 24.132], [0.388, 0.886, 20.946], [5.608, 5.167, 20.452], [2.124, -0.197, 22.547], [10.18, 7.844, 16.227], [9.272, 3.589, 18.91], [9.199, -0.27, 20.464], [2.128, 3.798, 24.132], [1.95, 10.085, 20.376], [5.629, 2.331, 22.737], [0.356, 7.224, 19.148], [3.878, 5.09, 24.498], [0.376, 1.213, 23.03], [3.892, 7.899, 24.558], [7.433, 7.639, 18.877], [0.428, 5.841, 20.717], [5.631, 3.8, 24.126], [7.385, 7.899, 24.556], [5.636, 7.583, 22.735], [3.933, 7.817, 18.942], [7.094, 3.804, 20.336], [9.129, 5.059, 22.551], [2.413, 4.876, 20.422], [3.902, 1.011, 20.819], [9.139, 9.052, 24.128], [9.139, 7.581, 22.743], [3.897, 6.311, 20.945], [0.833, 0.562, 12.506], [7.748, 0.044, 16.502], [0.39, 7.896, 24.564], [-0.031, 10.042, 16.776], [5.475, 10.185, 17.045], [2.141, 10.124, 16.941], [7.381, 1.215, 23.026], [5.638, 9.048, 24.127], [7.333, 6.29, 20.922], [8.478, 6.246, 16.219], [5.633, -0.193, 22.544], [7.377, 5.092, 24.504], [7.385, 6.466, 23.031], [3.882, -0.16, 24.5], [2.127, 2.327, 22.746], [9.134, -0.194, 22.54], [2.122, 5.055, 22.548], [9.434, 8.72, 14.584], [5.664, 1.075, 18.708], [7.657, 8.929, 20.366], [2.086, 0.686, 18.717], [0.38, 5.088, 24.509], [2.137, 9.049, 24.132], [7.387, 0.988, 20.863], [9.128, 2.334, 22.738], [2.733, 3.875, 11.369], [3.86, 0.954, 16.782], [1.147, 9.283, 13.842], [8.984, 0.699, 18.674], [3.88, 8.907, 17.199], [9.028, 5.173, 12.328], [7.332, 9.479, 14.507], [8.109, 1.906, 10.411], [2.511, 6.238, 18.896], [7.148, 7.256, 14.165], [7.51, 2.309, 18.926], [1.95, 4.666, 13.147], [10.14, 10.091, 10.136], [1.553, 8.473, 15.801], [5.887, 5.516, 15.736], [5.766, 9.029, 18.838], [5.619, 6.462, 18.864], [2.322, 4.914, 17.21], [8.914, 6.19, 19.045], [1.945, 3.651, 18.918], [3.967, 1.225, 14.467], [3.83, 9.044, 20.473], [0.258, 2.234, 14.537], [9.64, 1.963, 16.406], [4.97, 3.215, 15.077], [3.641, 2.2, 18.846], [9.276, 4.274, 16.751], [4.501, 5.323, 13.892], [10.106, 1.52, 10.838], [9.132, 7.088, 12.938]]}, "notes_on_the_results": {"known_limit": "Where our DFT code holds a lanthanide's 4f shell in the core, it uses pslibrary's PAW files with an added f projector. That projector was set by agreement with VASP, so a repeat in VASP isn't wholly independent. "}, "run_times": ["melt and quench of 2 cells with the learned potential PET-MAD, 64 runs (174 atoms): 3,238 to 5,021 s each on 4 vCPUs (AMD EPYC).", "r²SCAN relaxation in our DFT code, 128 runs (174 atoms): 156 to 1,093 s each on 16 vCPUs (AMD EPYC, Intel Xeon).", "HSE06 single point in our DFT code, 4 runs (174 atoms): 609 to 1,750 s each on 16 vCPUs (AMD EPYC, Intel Xeon)."]}